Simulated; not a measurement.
{"formula": "Ag2TiF6", "space_group": "P4_2/mnm", "property": "Seebeck coefficient against doping and temperature", "of": {"carriers": "electrons"}, "method": {"name": "Boltzmann equation at a constant relaxation time, on r²SCAN's bands with spin–orbit coupling", "program": "The DFT code and BoltzTraP2 26.3.1", "known_error": "In our only tests with gaps over 1 eV in r²SCAN, on three oxides and TiCoSb, whose gaps reach 2.2 eV, it fell short of all 14 measured coefficients, typically by a third. Our checks add no k-points between the lines that a note describes, so a value can occasionally be off by several times what they show, above all where many bands cross near an edge, as in a supercell."}, "notes": ["Each mass is that of one parabolic band with as many electrons and the same conductivity or Seebeck coefficient.", "The values without an axis are for grains of all orientations side by side.", "While one sign of carrier conducts, the coefficient depends on how the relaxation time changes with energy, and not on its length. The second set of values has scattering in proportion to the density of states, which in doped crystals missed measurements by more, nearly always falling short, and sometimes had the wrong sign.", "Doping only moves the Fermi level in the static crystal's bands, which is crude at 10²¹ per cm³. Phonon drag and polarons are left out, and whether the crystal can be so doped or so heated isn't calculated.", "The remaining notes are on the crystal's structure and ground state.", "r²SCAN puts Cu's and Ag's filled d levels too high, so such a compound's gap is typically 1 to 2 eV too narrow, and can close."], "caution": "Some of these results are doubtful; see the notes after them.", "structure": {"cell": {"a": 5.188, "c": 10.321}, "sites": [["Ag", "4e", 0, 0, 0.3406], ["Ti", "2a", 0, 0, 0], ["F", "4f", 0.2548, 0.2548, 0], ["F", "8j", 0.3226, 0.3226, 0.3683]], "relaxed_in": "r²SCAN", "starting_structure": "a calculated one from the Alexandria database"}, "values": {"net_doping_per_cm3": [1e+18, 1e+19, 1e+20, 1e+21], "seebeck_coefficient_microvolt_per_K": {"300 K": [-692, -494, -300, -129], "600 K": [-794, -595, -397, -204], "900 K": [-839, -640, -442, -244]}, "seebeck_coefficient_with_scattering_by_density_of_states_microvolt_per_K": {"300 K": [-618, -420, -224, -48], "600 K": [-734, -536, -338, -145], "900 K": [-832, -634, -436, -248]}, "seebeck_coefficient_by_axis_microvolt_per_K": {"a": {"300 K": [-683, -485, -291, -124], "600 K": [-795, -596, -399, -207], "900 K": [-847, -648, -450, -254]}, "c": {"300 K": [-700, -502, -307, -133], "600 K": [-793, -594, -396, -201], "900 K": [-832, -634, -436, -237]}}, "conductivity_over_relaxation_time_1e18_per_ohm_m_s": {"300 K": [0.0041, 0.041, 0.39, 2.8], "600 K": [0.0016, 0.016, 0.16, 1.4], "900 K": [0.00086, 0.0085, 0.085, 0.78]}, "conductivity_over_relaxation_time_by_axis_1e18_per_ohm_m_s": {"a": {"300 K": [0.0027, 0.027, 0.26, 1.8], "600 K": [0.001, 0.01, 0.1, 0.87], "900 K": [0.00057, 0.0056, 0.056, 0.52]}, "c": {"300 K": [0.0068, 0.067, 0.65, 4.9], "600 K": [0.0027, 0.027, 0.27, 2.3], "900 K": [0.0014, 0.014, 0.14, 1.3]}}, "fermi_level_above_the_conduction_band_bottom_eV": {"300 K": [-0.15, -0.09, -0.03, 0.05], "600 K": [-0.38, -0.26, -0.15, -0.02], "900 K": [-0.64, -0.46, -0.28, -0.1]}, "conductivity_mass_in_electron_masses": {"300 K": [6.9, 6.9, 7.2, 9.9], "600 K": [18, 18, 18, 21], "900 K": [33, 33, 33, 36]}, "seebeck_mass_in_electron_masses": {"300 K": [4.7, 4.7, 4.7, 5.0], "600 K": [5.1, 5.1, 5.1, 5.0], "900 K": [4.8, 4.8, 4.8, 4.7]}, "highest_power_factor_over_relaxation_time_1e10_W_per_m_K2_s": {"300 K": 5.2, "600 K": 5.6, "900 K": 4.6}, "doping_at_that_power_factor_per_cm3": {"300 K": 5e+20, "600 K": 1e+21, "900 K": 1e+21}, "seebeck_coefficient_at_that_power_factor_microvolt_per_K": {"300 K": -173, "600 K": -204, "900 K": -244}, "gap_of_these_bands_eV": 2.54}, "ground_state": {"method": "r²SCAN", "program": "dft", "energy_above_hull_meV_per_atom": 11, "magnetic_order": "none"}, "notes_on_the_results": {"notes": ["The electrons are so heavy that they may hop rather than move in bands, which the calculation assumes.", "The bands have a gap of 2.54 eV, against a gap of 2.61 eV without spin–orbit coupling.", "Within 0.3 eV of their bottom, the conduction bands have minima at Γ (one valley), at M (one valley, 0.10 eV higher), at R (one valley, 0.21 eV higher), at M (one valley, 0.22 eV higher) and further off at other points. Valleys with a barrier of under 15 meV between them count as one. Where two bands cross, the interpolation can make the crossing look like a valley.", "The sums count the calculated bands' states within 1.2 eV of the band edges, with BoltzTraP2's limit on the Fermi function's argument (fd._FD_XMAX) set to 60. For the second set, our script finds the mean squared velocity at each energy in bins of 0.005 meV, on up to eight randomly shifted k-meshes.", "BoltzTraP2 interpolated the bands from 119 k-points that symmetry leaves distinct, and misses further points near the edges by about 1 meV. The crystal's lattice planes lie up to 10.3 Å apart, so each k-point near a band edge was put on a line of 12 across the zone, at right angles to those planes. As a check, the sums were repeated with lines of half as many, and with a Fourier series that is smoother from one line to the next, each time with other random shifts. That changes the given tables of Seebeck coefficients and conductivities by 2% or less, with a coefficient's size taken as at least 86 μV/K and at most 500.", "The highest power factor is sought among the dopings of 10¹⁷ to 10²¹ per cm³ that give the coefficient the carriers' own sign, and leave the Fermi level within 0.5 eV of the gap. At 600 and 900 K it is still rising at one of those limits.", "The remaining notes are on the crystal's structure and ground state.", "The crystal lies 11 meV per atom above another structure of this formula, one built by analogy with a form of Li₂HfF₆, in space group P-31m."]}, "run_times": {"this_property": ["r²SCAN+SOC single point with band energies, 2 runs (18 atoms, 36 k-points): 14 s (bands at 24 k-points) and 18 s (bands at 33 k-points) on 16 vCPUs.", "r²SCAN+SOC single point with band energies (18 atoms, 36 k-points, bands at 92 k-points): 43 s on 16 vCPUs (Intel Xeon).", "BoltzTraP2, band interpolation and Boltzmann transport, 3 runs (18 atoms, 26 bands): from 28 s (65 irreducible k-points) to 35 s (119 irreducible k-points) on 4 vCPUs (AMD EPYC), summing to 91 s.", "BoltzTraP2, band interpolation and search for valleys (18 atoms, 26 bands, 33 irreducible k-points): 2 s on 4 vCPUs (AMD EPYC).", "Together these used 26 vCPU-minutes."]}}